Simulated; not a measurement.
{"material": "amorphous Ta₀.₈Al₀.₂O₂.₃ on SiGe₃", "family": "amorphous insulators on silicon, germanium and other cubic channels", "design": {"channel": "SiGe3", "host": "Ta", "guest": "Al", "share": 0.2, "nitrogen": 0}, "what": "one periodic stack of amorphous Ta₀.₈Al₀.₂O₂.₃ and SiGe₃(001), with two interfaces", "formula": "Al7Ta29Ge64O99Si24", "method": "A stack is periodic, with two abrupt interfaces on SiGe₃(001), and has no native oxide, interlayer, hydrogen or fixed charge. The insulator has just enough extra anions to take the electrons of the faces' cut bonds. The channel is an unstrained, ordered cell of eight atoms, and not a random alloy. The insulator was melted and quenched between the faces by the learned potential PET-MAD, with every mass set to 25 u, under restraints that keep the channel whole, its back bonds free of anions, the anions apart and the film unpolarised. Then r²SCAN relaxed it for up to about eight steps at one k-point, with the channel's inner planes held, and lined up the two sides by the potentials at their atoms. The insulator's edges are medians over 6 cells of the glass alone, which PET-MAD quenched and r²SCAN relaxed. They are from PBE0 with 1/ε∞ of exact exchange, in one snapshot of PET-MAD's zero-point and 300 K vibrations. The channel's edges are HSE06's at r²SCAN's lattice, with the valence edge raised as spin–orbit coupling raises r²SCAN's. The code is our DFT code, but for the channel's lattice and spin–orbit shift and the glass's ε∞, which are VASP's.", "check_against_measurements": {"summary": "This method failed its check, against internal photoemission from one group on 12 channels and photoemission from seven groups on silicon. Between channels, a change in the insulator's conduction edge over the channel's valence edge was 0.68 eV off (root mean square), where 0.5 was allowed and predicting no change gives 0.70. A change of insulator was 0.69 eV off for electrons, against 0.64, and 0.87 for holes, against 0.92. Without silica, both were about twice as far off as predicting no change. Against internal photoemission, the conduction edges of insulators other than silica lay 0.5 eV too low on silicon, on average, and 0.5 eV too high on germanium. Barriers for holes were 0.7 eV too high on average, and Al₂O₃'s and HfO₂'s on silicon 0.9 to 2.3 eV too high. Nine of the alloy channels weren't compared, SiGe among them. The channel's gap, which the barrier for electrons subtracts, is unchecked, as are the density, the permittivity and the bonds.", "properties": {}}, "caveats": ["The potential feels no long-range field, and it sets where the ions near the interface end up, and so the interface's dipole. Melting eight pairs again in r²SCAN moved their mean barriers by up to 0.7 eV, and the standard errors leave that out.", "A stack has a gap if r²SCAN gives it over 0.3 eV at its one k-point. The others are averaged in, and the mean is unsound if they are the majority.", "By our own rule, a cell is partly crystallised if its cations' strongest Bragg peak is over half a perfect crystal's. Glassy ones have 0.15 to 0.4 of it, and some lie between.", "The hybrid's gaps of these glasses can miss those of real films by about 2 eV either way. Silica's is 9.9 eV against a measured 8.9 (Afanas'ev and Stesmans, 2000)."], "this_stack": {"electron_barrier_ev": 1.66, "hole_barrier_ev": 3.185, "r2scan_gap_at_one_k_point_ev": 1.107}, "mean_of_all_stacks": {"electron_barrier_ev": 1.413, "hole_barrier_ev": 3.435, "percent_with_a_gap": 100.0}, "partly_crystallised": false, "strongest_bragg_peak_of_the_cations": 0.195, "mean_atom_of_the_channel_faces": {"bonds_to_insulator_anions": 2.125, "bonds_to_insulator_cations": 0.0, "bonds_along_the_face": 0.0, "share_with_under_four_bonds": 0.0}, "largest_force_left_ev_angstrom": 0.129, "quench_ps": 13.8, "structure_from_learned_potential": {"lattice_angstrom": [[11.229, 0.0, 0.0], [0.0, 11.229, 0.0], [0.0, 0.0, 33.057]], "sites_fractional": [["Ge", 0.0099, 0.0244, 0.4208], ["Ge", 0.2251, 0.2248, 0.4236], ["Ge", 0.9882, 0.4949, 0.4201], ["Ge", 0.2757, 0.7887, 0.4268], ["Ge", 0.495, 0.9903, 0.4407], ["Ge", 0.7813, 0.2825, 0.4212], ["Ge", 0.5351, 0.5096, 0.4259], ["Ge", 0.7282, 0.7292, 0.4143], ["Ge", 0.3805, 0.1159, 0.3856], ["Ge", 0.3734, 0.6221, 0.3882], ["Ge", 0.8734, 0.1296, 0.3782], ["Ge", 0.8748, 0.6233, 0.3758], ["Si", 0.1305, 0.3775, 0.3821], ["Si", 0.1328, 0.8859, 0.3818], ["Si", 0.633, 0.3789, 0.3789], ["Si", 0.6152, 0.8858, 0.3827], ["Si", 0.2541, 0.0042, 0.3398], ["Si", 0.2525, 0.5014, 0.342], ["Si", 0.7451, 0.9985, 0.3405], ["Si", 0.7504, 0.4986, 0.3369], ["Ge", 0.0043, 0.2568, 0.3391], ["Ge", 0.0072, 0.757, 0.3404], ["Ge", 0.4999, 0.2492, 0.3419], ["Ge", 0.4978, 0.7506, 0.342], ["Ge", 0.1264, 0.1236, 0.2972], ["Ge", 0.3736, 0.3764, 0.2972], ["Ge", 0.1264, 0.6236, 0.2972], ["Ge", 0.3736, 0.8764, 0.2972], ["Ge", 0.6264, 0.1236, 0.2972], ["Ge", 0.8736, 0.3764, 0.2972], ["Ge", 0.6264, 0.6236, 0.2972], ["Ge", 0.8736, 0.8764, 0.2972], ["Ge", 0.0014, 0.9986, 0.2538], ["Ge", 0.2486, 0.2514, 0.2538], ["Ge", 0.0014, 0.4986, 0.2538], ["Ge", 0.2486, 0.7514, 0.2538], ["Ge", 0.5014, 0.9986, 0.2538], ["Ge", 0.7486, 0.2514, 0.2538], ["Ge", 0.5014, 0.4986, 0.2538], ["Ge", 0.7486, 0.7514, 0.2538], ["Ge", 0.3736, 0.1236, 0.2114], ["Ge", 0.3736, 0.6236, 0.2114], ["Ge", 0.8736, 0.1236, 0.2114], ["Ge", 0.8736, 0.6236, 0.2114], ["Si", 0.1264, 0.3764, 0.2114], ["Si", 0.1264, 0.8764, 0.2114], ["Si", 0.6264, 0.3764, 0.2114], ["Si", 0.6264, 0.8764, 0.2114], ["Si", 0.2486, 0.9986, 0.1698], ["Si", 0.2486, 0.4986, 0.1698], ["Si", 0.7486, 0.9986, 0.1698], ["Si", 0.7486, 0.4986, 0.1698], ["Ge", 0.0014, 0.2514, 0.1698], ["Ge", 0.0014, 0.7514, 0.1698], ["Ge", 0.5014, 0.2514, 0.1698], ["Ge", 0.5014, 0.7514, 0.1698], ["Ge", 0.1264, 0.1236, 0.1274], ["Ge", 0.3736, 0.3764, 0.1274], ["Ge", 0.1264, 0.6236, 0.1274], ["Ge", 0.3736, 0.8764, 0.1274], ["Ge", 0.6264, 0.1236, 0.1274], ["Ge", 0.8736, 0.3764, 0.1274], ["Ge", 0.6264, 0.6236, 0.1274], ["Ge", 0.8736, 0.8764, 0.1274], ["Ge", 0.9953, 0.006, 0.0826], ["Ge", 0.2381, 0.2638, 0.0843], ["Ge", 0.9966, 0.5058, 0.0815], ["Ge", 0.2466, 0.752, 0.0825], ["Ge", 0.4998, 0.0012, 0.0849], ["Ge", 0.7482, 0.2555, 0.0814], ["Ge", 0.4996, 0.5017, 0.0859], ["Ge", 0.7443, 0.76, 0.085], ["Ge", 0.3672, 0.1295, 0.0484], ["Ge", 0.3605, 0.6061, 0.0428], ["Ge", 0.8674, 0.1293, 0.0363], ["Ge", 0.8684, 0.6401, 0.0417], ["Si", 0.1221, 0.3906, 0.0369], ["Si", 0.125, 0.8857, 0.0416], ["Si", 0.63, 0.3942, 0.0421], ["Si", 0.6269, 0.8871, 0.0419], ["Si", 0.2328, 0.0314, 0.0048], ["Si", 0.2516, 0.4816, 0.9878], ["Si", 0.7545, 0.9906, 0.995], ["Si", 0.728, 0.5412, 0.0007], ["Ge", 0.02, 0.2396, 0.9947], ["Ge", 0.9704, 0.7928, 0.9989], ["Ge", 0.48, 0.2733, 0.0102], ["Ge", 0.5091, 0.734, 0.0094], ["O", 0.031, 0.756, 0.9497], ["O", 0.411, 0.062, 0.6985], ["O", 0.1448, 0.1081, 0.7059], ["O", 0.6161, 0.1769, 0.7196], ["Ta", 0.5126, 0.2362, 0.681], ["O", 0.365, 0.9128, 0.829], ["O", 0.3169, 0.1567, 0.5554], ["O", 0.7004, 0.388, 0.8647], ["O", 0.4876, 0.22, 0.959], ["O", 0.2211, 0.4226, 0.9422], ["Ta", 0.5337, 0.4637, 0.8741], ["O", 0.0035, 0.5582, 0.5478], ["O", 0.6173, 0.9608, 0.7436], ["O", 0.0353, 0.0001, 0.5954], ["Ta", 0.4065, 0.6704, 0.7113], ["O", 0.774, 0.5729, 0.5924], ["Ta", 0.6885, 0.8257, 0.6427], ["O", 0.0071, 0.5745, 0.7909], ["Ta", 0.3116, 0.0239, 0.9072], ["O", 0.3609, 0.3938, 0.5343], ["O", 0.1274, 0.1221, 0.9935], ["O", 0.0116, 0.2588, 0.9414], ["Al", 0.2265, 0.5059, 0.8516], ["O", 0.5001, 0.6048, 0.7487], ["O", 0.6238, 0.2431, 0.7974], ["Ta", 0.9532, 0.5709, 0.5997], ["O", 0.8038, 0.7789, 0.6802], ["Ta", 0.5636, 0.6985, 0.9195], ["O", 0.9196, 0.2297, 0.854], ["O", 0.238, 0.612, 0.5285], ["O", 0.4859, 0.4641, 0.9347], ["O", 0.5577, 0.4936, 0.5839], ["Ta", 0.1795, 0.7153, 0.9278], ["O", 0.8496, 0.9779, 0.5362], ["O", 0.1806, 0.7589, 0.4685], ["O", 0.5083, 0.2853, 0.888], ["O", 0.6314, 0.6279, 0.4398], ["O", 0.9368, 0.2406, 0.7233], ["O", 0.9126, 0.4512, 0.8946], ["O", 0.7408, 0.6128, 0.7748], ["O", 0.2977, 0.093, 0.7724], ["Ta", 0.6242, 0.1756, 0.9192], ["Ta", 0.9446, 0.1006, 0.7558], ["O", 0.2405, 0.0734, 0.6312], ["O", 0.3055, 0.9932, 0.965], ["Ta", 0.5278, 0.9021, 0.8421], ["O", 0.3646, 0.5322, 0.6782], ["O", 0.7096, 0.5194, 0.5178], ["O", 0.8733, 0.4207, 0.6335], ["O", 0.1324, 0.3809, 0.8568], ["Al", 0.5929, 0.6322, 0.7906], ["O", 0.6831, 0.0547, 0.9583], ["Ta", 0.1352, 0.6837, 0.771], ["O", 0.6374, 0.9684, 0.4715], ["O", 0.4647, 0.7744, 0.9594], ["O", 0.6042, 0.9613, 0.6578], ["O", 0.9927, 0.1997, 0.6475], ["Ta", 0.2425, 0.4621, 0.6468], ["O", 0.5912, 0.0226, 0.8143], ["O", 0.8031, 0.1199, 0.785], ["O", 0.6171, 0.7341, 0.6013], ["O", 0.28, 0.3234, 0.6216], ["O", 0.7282, 0.3247, 0.5663], ["O", 0.0304, 0.5678, 0.4657], ["Ta", 0.3693, 0.3401, 0.9273], ["Ta", 0.3754, 0.5442, 0.5529], ["Ta", 0.0931, 0.6667, 0.5059], ["Al", 0.9395, 0.8327, 0.7023], ["O", 0.2512, 0.8517, 0.9079], ["O", 0.2877, 0.1882, 0.9169], ["Al", 0.332, 0.1779, 0.6079], ["O", 0.9572, 0.7331, 0.6051], ["O", 0.5376, 0.4199, 0.4712], ["O", 0.0126, 0.7966, 0.5301], ["O", 0.3941, 0.8697, 0.4497], ["O", 0.2287, 0.5904, 0.8076], ["Al", 0.2912, 0.1422, 0.7218], ["O", 0.6683, 0.5666, 0.903], ["O", 0.7277, 0.7787, 0.5272], ["O", 0.4738, 0.1753, 0.6301], ["O", 0.3591, 0.371, 0.9918], ["O", 0.3548, 0.4312, 0.8723], ["Al", 0.6423, 0.1042, 0.7692], ["Ta", 0.656, 0.3595, 0.5088], ["Ta", 0.5071, 0.9264, 0.7059], ["O", 0.1646, 0.6139, 0.886], ["O", 0.9065, 0.992, 0.4595], ["O", 0.7179, 0.298, 0.9356], ["Ta", 0.6512, 0.6517, 0.5507], ["O", 0.2025, 0.0462, 0.8617], ["O", 0.6307, 0.6424, 0.9832], ["O", 0.385, 0.8331, 0.7311], ["O", 0.113, 0.126, 0.4426], ["O", 0.0381, 0.9069, 0.6687], ["O", 0.1252, 0.389, 0.6854], ["Ta", 0.2209, 0.9909, 0.8081], ["O", 0.369, 0.2778, 0.7065], ["O", 0.0053, 0.7313, 0.7348], ["O", 0.4375, 0.0951, 0.4782], ["O", 0.0939, 0.5331, 0.6281], ["O", 0.24, 0.6259, 0.9719], ["O", 0.4712, 0.0235, 0.8938], ["O", 0.2399, 0.6576, 0.728], ["O", 0.7975, 0.9038, 0.6093], ["O", 0.9037, 0.9676, 0.7288], ["Ta", 0.6917, 0.4219, 0.6086], ["O", 0.5457, 0.5188, 0.8222], ["Ta", 0.3846, 0.2235, 0.5105], ["O", 0.7054, 0.1444, 0.8716], ["Ta", 0.9357, 0.8895, 0.5752], ["O", 0.8403, 0.378, 0.7942], ["O", 0.895, 0.4698, 0.7127], ["O", 0.7302, 0.2576, 0.4722], ["Ta", 0.0094, 0.3235, 0.8878], ["O", 0.455, 0.64, 0.8847], ["O", 0.8192, 0.7762, 0.4551], ["O", 0.4925, 0.6516, 0.5306], ["O", 0.6122, 0.8311, 0.8907], ["O", 0.2788, 0.284, 0.4696], ["Al", 0.769, 0.4432, 0.916], ["Ta", 0.8712, 0.5165, 0.7666], ["O", 0.1595, 0.8384, 0.7929], ["Ta", 0.7839, 0.9096, 0.4882], ["O", 0.6167, 0.3585, 0.6562], ["Ta", 0.0901, 0.0573, 0.6524], ["O", 0.8073, 0.4918, 0.9651], ["O", 0.5689, 0.7727, 0.8107], ["O", 0.0656, 0.0659, 0.792], ["O", 0.5307, 0.7583, 0.6798], ["O", 0.8869, 0.3883, 0.4388], ["Ta", 0.7533, 0.2634, 0.8298], ["O", 0.3136, 0.5612, 0.6041], ["Ta", 0.9684, 0.344, 0.6785], ["O", 0.5414, 0.2558, 0.5297], ["O", 0.8546, 0.8929, 0.9813]]}, "structure_after_r2scan": {"lattice_angstrom": [[11.229, 0.0, 0.0], [0.0, 11.229, 0.0], [0.0, 0.0, 33.057]], "sites_fractional": [["Ge", 0.0096, 0.0152, 0.4206], ["Ge", 0.2248, 0.2136, 0.4226], ["Ge", 0.9891, 0.4811, 0.4189], ["Ge", 0.2746, 0.7743, 0.4259], ["Ge", 0.4982, 0.9705, 0.4378], ["Ge", 0.7813, 0.274, 0.418], ["Ge", 0.5366, 0.5016, 0.4249], ["Ge", 0.732, 0.7169, 0.4151], ["Ge", 0.3811, 0.1056, 0.3857], ["Ge", 0.3729, 0.612, 0.388], ["Ge", 0.8751, 0.1208, 0.3777], ["Ge", 0.8781, 0.6153, 0.3761], ["Si", 0.1325, 0.369, 0.3819], ["Si", 0.1335, 0.8784, 0.3824], ["Si", 0.6328, 0.3733, 0.3778], ["Si", 0.6228, 0.8753, 0.3833], ["Si", 0.2517, 0.0007, 0.3396], ["Si", 0.2505, 0.4971, 0.3411], ["Si", 0.7441, 0.9953, 0.3397], ["Si", 0.7496, 0.4964, 0.3364], ["Ge", 0.0026, 0.2532, 0.3386], ["Ge", 0.006, 0.754, 0.34], ["Ge", 0.4962, 0.2449, 0.3413], ["Ge", 0.4967, 0.7469, 0.3423], ["Ge", 0.1264, 0.1236, 0.2972], ["Ge", 0.3736, 0.3764, 0.2972], ["Ge", 0.1264, 0.6236, 0.2972], ["Ge", 0.3736, 0.8764, 0.2972], ["Ge", 0.6264, 0.1236, 0.2972], ["Ge", 0.8736, 0.3764, 0.2972], ["Ge", 0.6264, 0.6236, 0.2972], ["Ge", 0.8736, 0.8764, 0.2972], ["Ge", 0.0014, 0.9986, 0.2538], ["Ge", 0.2486, 0.2514, 0.2538], ["Ge", 0.0014, 0.4986, 0.2538], ["Ge", 0.2486, 0.7514, 0.2538], ["Ge", 0.5014, 0.9986, 0.2538], ["Ge", 0.7486, 0.2514, 0.2538], ["Ge", 0.5014, 0.4986, 0.2538], ["Ge", 0.7486, 0.7514, 0.2538], ["Ge", 0.3736, 0.1236, 0.2114], ["Ge", 0.3736, 0.6236, 0.2114], ["Ge", 0.8736, 0.1236, 0.2114], ["Ge", 0.8736, 0.6236, 0.2114], ["Si", 0.1264, 0.3764, 0.2114], ["Si", 0.1264, 0.8764, 0.2114], ["Si", 0.6264, 0.3764, 0.2114], ["Si", 0.6264, 0.8764, 0.2114], ["Si", 0.2486, 0.9986, 0.1698], ["Si", 0.2486, 0.4986, 0.1698], ["Si", 0.7486, 0.9986, 0.1698], ["Si", 0.7486, 0.4986, 0.1698], ["Ge", 0.0014, 0.2514, 0.1698], ["Ge", 0.0014, 0.7514, 0.1698], ["Ge", 0.5014, 0.2514, 0.1698], ["Ge", 0.5014, 0.7514, 0.1698], ["Ge", 0.1264, 0.1236, 0.1274], ["Ge", 0.3736, 0.3764, 0.1274], ["Ge", 0.1264, 0.6236, 0.1274], ["Ge", 0.3736, 0.8764, 0.1274], ["Ge", 0.6264, 0.1236, 0.1274], ["Ge", 0.8736, 0.3764, 0.1274], ["Ge", 0.6264, 0.6236, 0.1274], ["Ge", 0.8736, 0.8764, 0.1274], ["Ge", 0.9968, 0.0033, 0.0826], ["Ge", 0.24, 0.261, 0.0843], ["Ge", 0.9983, 0.5029, 0.082], ["Ge", 0.2486, 0.7479, 0.0826], ["Ge", 0.5011, 0.9987, 0.0855], ["Ge", 0.7505, 0.2527, 0.0822], ["Ge", 0.5014, 0.499, 0.0858], ["Ge", 0.7455, 0.7575, 0.0851], ["Ge", 0.3682, 0.1244, 0.048], ["Ge", 0.3628, 0.6024, 0.042], ["Ge", 0.8676, 0.125, 0.0364], ["Ge", 0.8686, 0.6347, 0.0419], ["Si", 0.1214, 0.385, 0.0367], ["Si", 0.1254, 0.8796, 0.0411], ["Si", 0.6329, 0.3893, 0.042], ["Si", 0.6249, 0.8818, 0.0416], ["Si", 0.2327, 0.026, 0.0051], ["Si", 0.2548, 0.4747, 0.9896], ["Si", 0.7552, 0.9846, 0.9964], ["Si", 0.7308, 0.5347, 0.0002], ["Ge", 0.0209, 0.2322, 0.9952], ["Ge", 0.9686, 0.7865, 0.9997], ["Ge", 0.4837, 0.2677, 0.0112], ["Ge", 0.51, 0.7279, 0.0088], ["O", 0.0199, 0.7397, 0.9503], ["O", 0.4115, 0.0304, 0.6985], ["O", 0.1491, 0.0722, 0.706], ["O", 0.6162, 0.1449, 0.7193], ["Ta", 0.5136, 0.1989, 0.6794], ["O", 0.3616, 0.8795, 0.8265], ["O", 0.3194, 0.1243, 0.5542], ["O", 0.7027, 0.3745, 0.8638], ["O", 0.4913, 0.2137, 0.9597], ["O", 0.2235, 0.4115, 0.944], ["Ta", 0.5351, 0.4479, 0.8741], ["O", 0.0128, 0.5282, 0.5474], ["O", 0.6125, 0.9315, 0.7455], ["O", 0.0346, 0.9567, 0.5977], ["Ta", 0.4002, 0.6403, 0.7117], ["O", 0.7788, 0.5341, 0.5911], ["Ta", 0.6886, 0.7904, 0.6441], ["O", 0.0116, 0.5399, 0.7952], ["Ta", 0.3075, 0.0096, 0.9078], ["O", 0.3633, 0.3662, 0.5345], ["O", 0.1313, 0.1184, 0.9917], ["O", 0.0045, 0.2471, 0.9417], ["Al", 0.2253, 0.4896, 0.8546], ["O", 0.4941, 0.5792, 0.7498], ["O", 0.6233, 0.2212, 0.7965], ["Ta", 0.9573, 0.5347, 0.5985], ["O", 0.8021, 0.7431, 0.6819], ["Ta", 0.5622, 0.6824, 0.9194], ["O", 0.9176, 0.2182, 0.8519], ["O", 0.2474, 0.5876, 0.5284], ["O", 0.4877, 0.4551, 0.9343], ["O", 0.5629, 0.4583, 0.5812], ["Ta", 0.1688, 0.702, 0.9282], ["O", 0.8553, 0.9539, 0.537], ["O", 0.1847, 0.7402, 0.4688], ["O", 0.5106, 0.2732, 0.8885], ["O", 0.6268, 0.6231, 0.4397], ["O", 0.9352, 0.2035, 0.7231], ["O", 0.9155, 0.4389, 0.8935], ["O", 0.7409, 0.5946, 0.7712], ["O", 0.2984, 0.0646, 0.7725], ["Ta", 0.6296, 0.1682, 0.9197], ["Ta", 0.94, 0.0672, 0.7572], ["O", 0.2395, 0.0334, 0.6303], ["O", 0.3077, 0.9848, 0.9659], ["Ta", 0.5243, 0.8768, 0.842], ["O", 0.3585, 0.5002, 0.6798], ["O", 0.7165, 0.4958, 0.5164], ["O", 0.8765, 0.3786, 0.632], ["O", 0.1343, 0.363, 0.8584], ["Al", 0.5951, 0.6104, 0.7893], ["O", 0.6863, 0.047, 0.9586], ["Ta", 0.133, 0.6522, 0.7737], ["O", 0.6399, 0.9435, 0.4723], ["O", 0.4641, 0.7622, 0.9584], ["O", 0.6052, 0.9274, 0.6593], ["O", 0.9941, 0.1569, 0.6484], ["Ta", 0.2439, 0.4235, 0.6466], ["O", 0.5866, 0.0004, 0.8155], ["O", 0.7999, 0.0942, 0.7863], ["O", 0.6225, 0.6929, 0.6037], ["O", 0.2813, 0.2846, 0.6212], ["O", 0.7328, 0.2928, 0.5623], ["O", 0.0382, 0.5461, 0.4651], ["Ta", 0.3699, 0.329, 0.9288], ["Ta", 0.3827, 0.5151, 0.5532], ["Ta", 0.1022, 0.642, 0.5056], ["Al", 0.9362, 0.7938, 0.7054], ["O", 0.2423, 0.8396, 0.9102], ["O", 0.2915, 0.1768, 0.9159], ["Al", 0.3311, 0.1386, 0.6069], ["O", 0.9552, 0.696, 0.6051], ["O", 0.5394, 0.4092, 0.47], ["O", 0.0167, 0.7661, 0.5311], ["O", 0.3969, 0.8503, 0.4475], ["O", 0.2339, 0.5706, 0.8095], ["Al", 0.293, 0.1118, 0.7217], ["O", 0.6687, 0.5525, 0.902], ["O", 0.7388, 0.754, 0.5305], ["O", 0.4729, 0.1344, 0.6292], ["O", 0.3644, 0.366, 0.9923], ["O", 0.3551, 0.417, 0.8735], ["Al", 0.6399, 0.0784, 0.7703], ["Ta", 0.6562, 0.3385, 0.506], ["Ta", 0.5065, 0.8948, 0.7068], ["O", 0.1587, 0.5999, 0.8863], ["O", 0.9047, 0.9765, 0.4587], ["O", 0.7229, 0.2905, 0.9355], ["Ta", 0.6589, 0.6235, 0.5507], ["O", 0.2037, 0.0254, 0.8603], ["O", 0.6315, 0.6339, 0.983], ["O", 0.3787, 0.804, 0.7301], ["O", 0.1087, 0.1203, 0.4423], ["O", 0.0397, 0.867, 0.6731], ["O", 0.1272, 0.3466, 0.6846], ["Ta", 0.22, 0.963, 0.8078], ["O", 0.3705, 0.2456, 0.7044], ["O", 0.9839, 0.6778, 0.7378], ["O", 0.4401, 0.0728, 0.4763], ["O", 0.0967, 0.4951, 0.6281], ["O", 0.2373, 0.616, 0.9709], ["O", 0.4624, 0.9977, 0.8919], ["O", 0.231, 0.6282, 0.729], ["O", 0.7953, 0.8685, 0.6103], ["O", 0.9027, 0.9283, 0.7326], ["Ta", 0.696, 0.3834, 0.606], ["O", 0.5473, 0.4994, 0.8218], ["Ta", 0.3846, 0.1966, 0.5095], ["O", 0.7043, 0.1352, 0.8714], ["Ta", 0.9317, 0.8546, 0.5749], ["O", 0.8325, 0.3681, 0.7904], ["O", 0.9049, 0.4368, 0.7117], ["O", 0.7283, 0.2398, 0.4683], ["Ta", 0.0074, 0.3075, 0.8877], ["O", 0.4546, 0.6277, 0.8835], ["O", 0.8237, 0.7537, 0.4573], ["O", 0.5, 0.6272, 0.5319], ["O", 0.6142, 0.8134, 0.8902], ["O", 0.2823, 0.265, 0.4693], ["Al", 0.7729, 0.4342, 0.9155], ["Ta", 0.8782, 0.5068, 0.7631], ["O", 0.1496, 0.812, 0.7916], ["Ta", 0.7875, 0.8899, 0.4883], ["O", 0.6183, 0.3178, 0.653], ["Ta", 0.0914, 0.0168, 0.6539], ["O", 0.8094, 0.4868, 0.9642], ["O", 0.5717, 0.7502, 0.8102], ["O", 0.0639, 0.0408, 0.7925], ["O", 0.5275, 0.7252, 0.681], ["O", 0.885, 0.3776, 0.4377], ["Ta", 0.7539, 0.2526, 0.8276], ["O", 0.3198, 0.5227, 0.6044], ["Ta", 0.9688, 0.3065, 0.6782], ["O", 0.5421, 0.233, 0.5263], ["O", 0.855, 0.8876, 0.982]]}, "definitions": "The barrier for holes is the channel's valence edge less the insulator's, and that for electrons is the insulator's conduction edge less the channel's. By our own rule, the glass's valence edge passes over one filled level for every 20 anions, which in oxides usually puts it 0.2 to 0.7 eV under the highest, and with nitrogen can put it further. Its conduction edge passes over up to as many empty levels that are spread over fewer than ten atoms.", "run_times": ["r²SCAN and HSE06 on the channel's crystal in our DFT code (8 atoms): 227 s on 16 vCPUs (AMD EPYC).", "melt, quench and vibrations of the glass with PET-MAD, 6 runs (99 atoms): 953 to 1,958 s each on 4 vCPUs (AMD EPYC, Intel Xeon).", "r²SCAN relaxation of the glass in our DFT code, 6 runs (99 atoms): 158 to 726 s each on 16 vCPUs (AMD EPYC, Intel Xeon).", "levels of the glass in our DFT code, once with HSE06 and twice with dielectric-dependent PBE0, 6 runs (99 atoms): 234 to 569 s each on 16 vCPUs (AMD EPYC, Intel Xeon).", "melt and quench of the insulator on the channel with PET-MAD, 10 runs (223 atoms): 582 to 955 s each on 16 vCPUs (Intel Xeon).", "r²SCAN relaxation of the stack in our DFT code, 10 runs (223 atoms): 179 to 916 s each on 16 vCPUs (AMD EPYC, Intel Xeon)."]}